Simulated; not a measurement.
{"formula": "LaGaPo2", "space_group": "R-3m", "property": "refractive index and optical absorption", "method": {"name": "r²SCAN with spin–orbit coupling, by independent particles, with the shift that would give HSE06's gap without the coupling, and without excitons, local fields or phonons", "program": "dft", "known_error": "In our tests it missed 15 measured gaps of compounds of Tl, Pb or Bi by 0.4 eV on average, mostly too low, and eight refractive indices were 4% too high."}, "notes": ["Each transition is smeared by 0.1 eV, which limits how well an onset is placed.", "r²SCAN misplaces the f levels of La, so the transitions from or to them are unreliable.", "The remaining notes are on the crystal's structure and ground state.", "Nearly all the compounds of Po from which the hull is built are copies of like elements' compounds, so a missing competing phase is likelier than usual.", "Without spin–orbit coupling, the gap in r²SCAN+rVV10 of a compound of Pb, Bi or Po can be far wider than the real one, as it is in PbTe and Bi₂Te₃.", "With spin–orbit coupling a gap in r²SCAN+rVV10 is usually too narrow, so it needn't be nearer the real one than the gap without."], "caution": "The crystal's structure or ground state is in some doubt; see the notes after the results.", "structure": {"cell": {"a": 4.623, "c": 23.209}, "sites": [["Ga", "3a", 0, 0, 0], ["La", "3b", 0, 0, 0.5], ["Po", "6c", 0, 0, 0.2507]], "relaxed_in": "r²SCAN+rVV10", "starting_structure": "a guess, made by putting other elements into a structure that a learned potential had relaxed, and scaling its cell"}, "values": {"refractive_index_at_long_wavelengths": 3.65, "electronic_permittivity": 13.3, "refractive_index_at_589_nm": 4.9, "refractive_index_at_589_nm_by_polarisation": {"across c": 4.88, "along c": 4.95}, "birefringence_at_long_wavelengths": 0.111, "birefringence_at_589_nm": 0.069, "abbe_number": null, "onset_of_direct_absorption_at_1_per_μm_eV": 1.28, "onset_above_band_gap_eV": 0.87, "onset_of_direct_absorption_at_10_per_μm_eV": 1.72, "direct_absorption_at_589_nm_per_μm": 31, "efficiency_of_an_ideal_solar_cell_0.5_μm_thick_by_direct_absorption_percent": 5.4}, "ground_state": {"method": "r²SCAN+rVV10", "program": "dft", "energy_above_hull_meV_per_atom": 136, "magnetic_order": "none"}, "notes_on_the_results": {"notes": ["Every transition is moved up by 0.01 eV, which without the coupling would make the least direct gap 1.41 eV, as in HSE06. The coupling narrows r²SCAN's least direct gap by 0.31 eV, to 1.09 eV, which the shift makes 1.10 eV. It narrows r²SCAN's band gap by 0.30 eV, and the same change turns the 0.72 eV in HSE06 into 0.41 eV.", "The polarisations' onsets lie close together: their spread, from where one reaches 1 per μm to where all do, is 0.07 eV.", "Up to 8 eV, the mean ε₂, smoothed by 0.1 eV, has a peak of 19 at 3.4 eV.", "Light of 589 nm lies above the direct gap, so the index there is the real part of a complex one, which we haven't tested and which can change fast with the wavelength. The mean index doesn't rise from 656 nm to 486, where it is 4.71 and 4.13, so it has no Abbe number.", "Sunlight (AM1.5G) offers 66.9 mA/cm² above the band gap of 0.41 eV, of which a film 500 nm thick on a mirror, with no reflection at its front, absorbs 38.3 by direct transitions. With only the radiative loss of a perfect absorber with that gap, a film's efficiency would be 5.4%. With so indirect a gap a real film also absorbs with a phonon's help, as silicon does, and could be far more efficient.", "Without the coupling, by the same functional and shift, absorption would reach 1 per μm at 1.66 eV, which is 0.94 eV above its band gap of 0.72 eV; at 589 nm the absorption would be 9.2 per μm and the index 4.71; a film's efficiency would be 9.5%.", "The remaining notes are on the crystal's structure and ground state.", "The crystal's strongest bonds, judged by their lengths, formed layers before its relaxation, and now form a three-dimensional network.", "Another structure of this formula, one built by analogy with a form of LaGaTe₂, in space group P2_1/m, lies 114 meV per atom below the crystal."]}, "run_times": {"this_property": ["r²SCAN single point, 2 runs (4 atoms): 5 s (64 k-points) and 11 s (256 k-points) on 4 vCPUs (Intel Xeon).", "r²SCAN single point with band energies, 2 runs (4 atoms, 196 k-points): 11 s (bands at 8 k-points) and 17 s (bands at 98 k-points) on 4 vCPUs (Intel Xeon).", "HSE06 single point with band energies (4 atoms, 108 k-points, bands at 2 k-points): 37 s on 16 vCPUs (Intel Xeon).", "r²SCAN+SOC single point with band energies (4 atoms, 108 k-points, with a search for the band edges over many further k-points): 41 s on 16 vCPUs (Intel Xeon).", "r²SCAN+SOC single point with independent-particle optics (4 atoms, 196 k-points, 12,544-point k-mesh for the optics, 74 empty bands): 17 min on 32 vCPUs (Intel Xeon).", "r²SCAN single point with independent-particle optics (4 atoms, 196 k-points, 12,544-point k-mesh for the optics, 37 empty bands): 3.3 min on 16 vCPUs (Intel Xeon).", "r²SCAN single point with independent-particle optics (4 atoms, 256 k-points, 37 empty bands, k·p interpolation between the k-points): 11 min on 4 vCPUs (Intel Xeon).", "Together these used 11 vCPU-hours."]}}